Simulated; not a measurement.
{"formula": "BiInS2", "space_group": "R-3m", "property": "Seebeck coefficient against doping and temperature", "of": {"carriers": "holes"}, "method": {"name": "Boltzmann equation at a constant relaxation time, on HSE06's bands with spin–orbit coupling, as our own script fitted them to its levels and r²SCAN's", "program": "The DFT code and BoltzTraP2 26.3.1", "known_error": "In our tests on five undoped semimetals at 300 K, it had the wrong sign in two, and missed the measured coefficients by 8 to 79 μV/K, while it gave another, Fe₂VAl, a false gap of about 1 eV. In later tests with the DFT code on ScAs and WSi₂, whose bands overlap by over 1 eV, it had the right signs, and missed their small coefficients by up to 7 μV/K. Our only test on a doped crystal whose bands overlap by over 0.1 eV in r²SCAN was Cu₃SbSe₄, which is really a semiconductor, and there it missed measured coefficients by up to 370 μV/K. Our checks add no k-points between the lines that a note describes, so a value can occasionally be off by several times what they show, above all where many bands cross near an edge, as in a supercell."}, "notes": ["Each mass is that of one parabolic band with as many holes and the same conductivity or Seebeck coefficient. Those are of the holes alone, and count the undoped crystal's own among them. The Seebeck mass is null where no such band was found.", "While one sign of carrier conducts, the coefficient depends on how the relaxation time changes with energy, and not on its length. The second set of values has scattering in proportion to the density of states, which in doped crystals missed measurements by more, nearly always falling short, and sometimes had the wrong sign. Among undoped semimetals it had the measured sign in CoSi, NbP, NbAs, TaAs and ScAs, but on r²SCAN's bands not in Fe₂VAl.", "Doping only moves the Fermi level in the static crystal's bands, which is crude at 10²¹ per cm³. Phonon drag and polarons are left out, and whether the crystal can be so doped or so heated isn't calculated."], "caution": "Some of these results are doubtful; see the notes after them.", "values": {"net_doping_per_cm3": [1e+18, 1e+19, 1e+20, 1e+21], "seebeck_coefficient_microvolt_per_K": {"300 K": [-1, -1, -2, -2], "600 K": [-3, -3, -3, -4], "900 K": [-5, -5, -5, -6]}, "seebeck_coefficient_with_scattering_by_density_of_states_microvolt_per_K": {"300 K": [0, 0, 0, -1], "600 K": [1, 0, 0, -3], "900 K": [1, 1, 1, -4]}, "seebeck_coefficient_by_axis_microvolt_per_K": {"a": {"300 K": [-1, -1, -1, -2], "600 K": [-3, -3, -3, -4], "900 K": [-4, -4, -4, -6]}, "c": {"300 K": [null, null, null, null], "600 K": [null, null, null, null], "900 K": [null, null, null, null]}}, "conductivity_over_relaxation_time_1e18_per_ohm_m_s": {"300 K": [300, 300, 300, 290], "600 K": [300, 300, 300, 290], "900 K": [300, 300, 300, 290]}, "conductivity_over_relaxation_time_by_axis_1e18_per_ohm_m_s": {"a": {"300 K": [450, 450, 450, 430], "600 K": [450, 450, 450, 430], "900 K": [450, 450, 450, 430]}, "c": {"300 K": [null, null, null, null], "600 K": [null, null, null, null], "900 K": [null, null, null, null]}}, "undoped_seebeck_coefficient_microvolt_per_K": {"300 K": -1, "600 K": -3, "900 K": -5}, "undoped_seebeck_coefficient_with_scattering_by_density_of_states_microvolt_per_K": {"300 K": 0, "600 K": 1, "900 K": 1}, "undoped_seebeck_coefficient_by_axis_microvolt_per_K": {"a": {"300 K": -1, "600 K": -3, "900 K": -4}, "c": {"300 K": null, "600 K": null, "900 K": null}}, "undoped_conductivity_over_relaxation_time_1e18_per_ohm_m_s": {"300 K": 300, "600 K": 300, "900 K": 300}, "undoped_conductivity_over_relaxation_time_by_axis_1e18_per_ohm_m_s": {"a": {"300 K": 450, "600 K": 450, "900 K": 450}, "c": {"300 K": null, "600 K": null, "900 K": null}}, "undoped_carriers_of_each_sign_per_cm3": {"300 K": 2.8e+21, "600 K": 2.8e+21, "900 K": 2.9e+21}, "fermi_level_below_the_valence_band_top_eV": {"300 K": [1.81, 1.81, 1.83, 2.0], "600 K": [1.81, 1.81, 1.83, 2.0], "900 K": [1.81, 1.81, 1.83, 2.0]}, "conductivity_mass_in_electron_masses": {"300 K": [0.62, 0.62, 0.62, 0.65], "600 K": [0.62, 0.62, 0.63, 0.65], "900 K": [0.62, 0.62, 0.63, 0.65]}, "seebeck_mass_in_electron_masses": {"300 K": [null, null, null, null], "600 K": [0.28, 0.28, 0.28, 0.23], "900 K": [0.27, 0.27, 0.26, 0.23]}, "overlap_of_these_bands_eV": 2.91}, "structure": {"cell": {"a": 3.726, "c": 25.308}, "sites": [["Bi", "3a", 0, 0, 0], ["In", "3b", 0, 0, 0.5], ["S", "6c", 0, 0, 0.109]], "relaxed_in": "r²SCAN+rVV10", "starting_structure": "a calculated one from the Alexandria database"}, "ground_state": {"method": "r²SCAN+rVV10", "program": "dft", "energy_above_hull_meV_per_atom": 30, "magnetic_order": "none"}, "notes_on_the_results": {"notes": ["The bands are r²SCAN's, corrected by a fit to HSE06's own levels at 59 k-points. Near the edges the fit misses a point that is left out of it by about 1 meV, on average.", "The bands have an overlap of 2.91 eV, against an overlap of 2.83 eV in r²SCAN with spin–orbit coupling. A narrow gap or an overlap can change much with the method, and these results with it.", "Within 0.3 eV of their top, the valence bands have maxima at Γ (one valley).", "The sums count the calculated bands' states within 1.2 eV of the band edges, with BoltzTraP2's limit on the Fermi function's argument (fd._FD_XMAX) set to 60. For the second set, our script finds the mean squared velocity at each energy in bins of 0.005 meV, on up to eight randomly shifted k-meshes.", "BoltzTraP2 interpolated the bands from 2,321 k-points that symmetry leaves distinct, and misses further points in and around the overlap by about 1 meV. The crystal's lattice planes lie up to 8.4 Å apart, so each k-point near a band edge was put on a line of 12 across the zone, at right angles to those planes. As a check, the sums were repeated with lines of half as many, and with a Fourier series that is smoother from one line to the next, and on a coarser mesh of the interpolated bands, each time with other random shifts. That changes the given tables of Seebeck coefficients and conductivities by 1% or less, with a coefficient's size taken as at least 86 μV/K and at most 500. Any that it changes by over 5%, or doesn't give, is null, as is an axis's coefficient wherever its conductivity is. So is any mass or power factor that rests on one, or itself changes by over 10%, or whose best doping isn't settled. The values along an axis are null wherever it conducts under 2% as well as the best, since the fit's errors of a few meV can exceed the bands' own dispersion along it.", "If the real crystal has a gap, even HSE06 may leave it too narrow or closed, since the structure was relaxed without one, which can move the bonds that set it.", "The undoped crystal's own electrons and holes change the coefficient by 10 μV/K or more up to 10²¹ per cm³ at 300 K, up to 10²¹ at 600 K and up to 10²¹ at 900 K, and the second set's often at heavier doping and lower temperature too. Those values, of which some even have their sign reversed, hang on the overlap, and on giving electrons and holes the same relaxation time.", "The undoped values hang on the overlap, and the coefficient above all on the assumption that electrons and holes have the same relaxation time. At 600 and 900 K the two sets disagree even in its sign, so the bands alone don't settle it.", "The values without an axis are for grains of all orientations side by side. It can conduct under 5% as well along c as it does at best, so the coefficient there is of little use, and a few carriers of the other sign can set it.", "No doping that was calculated gives the coefficient the carriers' own sign, so they have no power factor."]}, "run_times": {"this_property": ["r²SCAN single point, 2 runs (4 atoms): 5 s (100 k-points) and 14 s (2,700 k-points) on 4 vCPUs (AMD EPYC).", "r²SCAN single point with band energies (4 atoms, 512 k-points, bands at 267 k-points): 13 s on 4 vCPUs (AMD EPYC).", "r²SCAN+SOC single point with band energies, 9 runs (4 atoms, 578 k-points): from 6 s (bands at 49 k-points) to 19 s (bands at 263 k-points) on 16 vCPUs, summing to 1.8 min.", "Gaussian-process model of a hybrid's correction to the bands, 3 runs: 1 to 2 s each on 4 vCPUs (Intel Xeon), summing to 5 s.", "HSE06+SOC single point with band energies, 2 runs (4 atoms, 100 k-points, light settings): 53 s (bands at 20 k-points) and 61 s (bands at 25 k-points) on 16 vCPUs (AMD EPYC).", "r²SCAN+SOC single point with band energies, 6 runs (4 atoms, 578 k-points): from 20 s (bands at 250 k-points) to 21 s (bands at 249 k-points) on 16 vCPUs (Intel Xeon), summing to 2.0 min.", "BoltzTraP2, band interpolation and Boltzmann transport, 3 runs (4 atoms, 9 bands): from 2.4 min (1,972 irreducible k-points) to 4.6 min (2,321 irreducible k-points) on 16 vCPUs, summing to 11 min.", "BoltzTraP2, band interpolation and Boltzmann transport (4 atoms, 9 bands, 2,321 irreducible k-points): 69 s on 4 vCPUs (AMD EPYC).", "BoltzTraP2, band interpolation and search for valleys (4 atoms, 9 bands, 831 irreducible k-points): 57 s on 4 vCPUs (AMD EPYC).", "Together these used 4.6 vCPU-hours."]}}